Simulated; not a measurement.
{"title": "A matched pair for the selective deposition of HfO₂: HfCl₄, with no inhibitor, on Cu(111) and on methylated SiO₂", "precursor": "HfCl₄ [hafnium tetrachloride]", "series": ["Selective deposition: each precursor, with no inhibitor, on two surfaces. The first is bare Cu(111), and the second is amorphous SiO₂ with 4.1 Si–CH₃ per nm²", "Selective deposition: HfCl₄ [hafnium tetrachloride], with no inhibitor, on two surfaces. The first is bare Cu(111), and the second is each member in turn"], "method": "Plane-wave PAW DFT, on periodic slabs. Learned potentials quenched any glass and proposed the poses and paths, and r²SCAN+rVV10 refined the lowest, so it gives the structures, bond lengths and charges. The other functionals' energies are single points on those structures, with hybrids only where the slab has a gap. A lower pose or path may exist, and only a few sorts of first reaction were searched.", "known_errors": "Such calculations failed our test of whether they predict a measured selectivity. A kinetic rule, which we fixed beforehand, turned their energies into a call of growth on one surface, on the other, or with no selectivity. It was right for 22 of 50 published cases (44%), where always saying “no selectivity” is right for 25. Of the 25 selective cases it got 6 and had 3 backwards, and it called 9 of the other 25 selective. Where all the functionals agreed it was right for 19 of 38. On 24 further cases it got 11, as does that same guess. This tests the slabs, the energies and that rule together, and says nothing of any one energy's accuracy. The simpler comparisons of rates that are given here weren't tested themselves, and neither they nor the methods' agreement should be read as a forecast of whether or where a film grows. Each surface is one small, ideal patch, which is taken to stay as it is. A rate is that of the most reactive site that was found, however scarce, so a face with few such sites can seem as reactive as one with many. Steps, grain boundaries, dirt, later reactions, the precursor's decomposition in the gas and the growth of nuclei are left out, so a ratio of first steps' rates isn't a film's selectivity. This method's transition states missed our check against measurements: r²SCAN+rVV10 put 18 of 19, mostly of small molecules on silicon and metals, lower against the gas than experiments do, and was off by 0.38 eV on average (76% of their mean size, or 3.7 decades in a rate at 250 °C), and rev-vdW-DF2 by 0.30 eV (59%). A second check judged r²SCAN+rVV10's mean errors by pass marks that we fixed beforehand. Its measurements are mostly of small molecules, and its desorptions mostly of weakly bound ones, near 200 K. The 55 free-energy barriers to desorption from metals were 22% off, mostly too high, which passes, but is no better than guessing one value for all (rev-vdW-DF2 was 30% off, mostly too low, and misses). Without Au and Ag r²SCAN+rVV10's error is 32%, which would miss. The 31 on bare oxides and graphite were 18% off, which passes (rev-vdW-DF2 was 29% off, and misses). The 20 prefactors of desorption were 1.5 decades off, mostly too high, which only just passes, but is no better than guessing one value for all. The 16 free-energy barriers to a first reaction on metals were 26% off, mostly too low, which misses (rev-vdW-DF2 was 26% off, mostly too low, and misses). The 14 free-energy barriers to a layer's decomposition on metals were 51% off, mostly too high, which misses, and is no better than guessing one value for all (rev-vdW-DF2 was 50% off, and misses). The worst was four times too high, in a perfect layer that left its fragments no free site, and 3 more layers gave no value. The 10 chances that a precursor reacts at a collision were 4.2 decades off, too high in 8, which misses, and is no better than guessing one value for all (rev-vdW-DF2 was 4.0 decades off, too high in 8, and misses). About half of those references are our estimates from the dose that saturates a face, whereas the calculation is for its best site. The 12 chances that H₂ or CH₄ reacts at a collision with a metal were 1.6 decades off, too high in 12, which passes (rev-vdW-DF2 was 1.0 decades off, too high in 10, and passes). The 43 full layers' densities were 27% off, which misses. On metals the outcome was right for 42 of 43 molecules that react on heating, and 18 of 27 that leave whole, which misses. Another 5 of its slowest cases hadn't ended. No rate was checked for a precursor of Mo, Ru or Hf, on a native oxide, or for any precursor on a layer. The methylated SiO₂ slab may not be in its lowest form. ", "definitions": "Energies are electronic ones, in eV, with no zero-point term. A binding energy, a top and a reaction energy count from the surface and the molecule apart, and are negative where they lie lower. A reaction's top is its highest saddle, or what stands in for one, and its products may lie higher still. Its barrier is that top above the whole molecule's bound state, as it's given. No barrier was searched between that state and the gas or a path's start, so the desorption barrier is taken as the binding's size. A reaction's values are those of the site where its path was followed, and its product may lie lower at another. A table of the fastest reaction's rates takes each method's own fastest at each temperature. A star marks what is bound to the surface, and ·H a molecule or ligand that has taken up a hydrogen.", "rates": {"about": "Rates are by transition-state theory, from each named method's energies on r²SCAN+rVV10's structures, with a value for each temperature. The spread is the range of the methods' logarithms. rev-vdW-DF2 and optB88-vdW are close kin, so their agreement shows little. Gases are ideal, with their translation, rigid rotation, symmetry number and spin. Calculated vibrations are r²SCAN+rVV10's harmonic ones, of the whole molecule and of the surface's light atoms that it engages. A small imaginary one counts as real, and any under 50 cm⁻¹ is raised to that. Estimated vibrations come from a rule of ours, which turns a gas's rigid motions into soft vibrations and is fitted to calculated ones, so their prefactors are only typical ones. On 919 calculated states, most of them outside that fit, it misses the free energy's thermal part by 12% on average (about 13-fold in a rate at 280 °C), and by far more with bulky ligands, so it's shifted to match a like calculated state where there is one. Every site is taken to cover 0.2 nm², to match the calculated one, to ignore its neighbours and to trap each molecule that strikes it while it's empty. Desorption follows from that by detailed balance. “At once” marks a constant over kT/h, about 10¹³ s⁻¹, where this theory fails and no spread is given. A reaction's rate is how fast an unreacted site is converted for good, if that were its only reaction. A product can fall back until its by-product leaves, or until a further step uses it up, which is assumed to take a second. Only the time that a site spends unreacted is counted, so a rate can exceed that step's. The rate includes the wait for a molecule, so it can't exceed the collisions, and methods that all reach that limit may still differ on the barrier. Tunnelling, other conformers and a weakly bound molecule's free gliding are left out, so the spread isn't the whole error. These are single steps on an ideal face, and not rates of growth.", "celsius": [150, 250, 350], "pressures_Pa": {"precursor": 10}}, "surfaces": {"Cu(111)": {"is": "bare Cu(111)", "work_function_eV": {"r²SCAN+rVV10": 4.93}}, "methylated SiO₂": {"is": "amorphous SiO₂ with 4.1 Si–CH₃ per nm²", "note": "This is one patch of 1.5 nm² of one glass, whose sites differ from each other and from other patches'. It has strained small rings, and hollows about 5 Å deep. Its CH₃ are crowded, so taking one off can also release strain.", "slab's_band_edges_from_the_vacuum_eV": {"r²SCAN+rVV10": {"highest_filled": -7.25, "lowest_empty": -1.11}, "HSE06-D3(BJ)": {"highest_filled": -7.93, "lowest_empty": -0.94}}}}, "precursor_on_the_clean_surfaces": {"Cu(111)": {"cell": "0.88 nm², 64 atoms before the gas, 4×4 k-points and 510 eV", "whole_molecule": {"held_by": "4 bonds between its Hf and the face's Cu and 3 bonds between its Cl and the face's Cu", "shortest_distances_Å": {"its Hf to the face's Cu": 2.51, "its Cl to the face's Cu": 2.43}, "its_most_stretched_bond": "Hf–Cl, by 8%", "bader_charge_of_the_bound_molecule_e": -0.3, "binding_energy_eV": {"r²SCAN+rVV10": -1.24, "rev-vdW-DF2": -0.72, "optB88-vdW": -0.78, "spread": "0.52 eV (42%)"}, "vibrations": "calculated", "desorption": {"log10_prefactor_per_second_at_250_C": 16.5, "log10_rate_constant_per_second": {"r²SCAN+rVV10": [3.0, 5.6, 7.4], "rev-vdW-DF2": [9.2, 10.6, 11.6], "optB88-vdW": [8.5, 10.1, 11.1], "spread": [6.2, 5.0, 4.2]}}}, "fastest_reaction_by_r²SCAN+rVV10_at_250_C": {"equation": "HfCl₄ → HfCl₃* + Cl*", "doubts": ["Some of these results are doubtful; see the notes after them."], "sort": "scission of its Hf–Cl bond", "lengths_at_its_top_Å": {"Hf–Cl, parting": 2.95}, "bader_charge_of_the_gas's_atoms_at_its_end_e": -0.21, "barrier_eV": {"r²SCAN+rVV10": 0.13, "rev-vdW-DF2": 0.08, "optB88-vdW": 0.08, "spread": "0.05 eV (38%)"}, "top_eV": {"r²SCAN+rVV10": -1.11, "rev-vdW-DF2": -0.64, "optB88-vdW": -0.7, "spread": "0.47 eV (42%)"}, "reaction_energy_eV": {"r²SCAN+rVV10": -1.19, "rev-vdW-DF2": -0.71, "optB88-vdW": -0.77, "spread": "0.48 eV (40%)"}, "vibrations": "calculated", "log10_prefactor_per_second_at_250_C": 12.8, "notes_on_the_results": {"doubts": ["By r²SCAN+rVV10 at 250 °C its product mostly falls back, so its rate rests on the assumed further step, and would be higher if that is quicker, as when its parts move apart on the metal or one of them desorbs."]}}, "log10_rate_of_the_fastest_reaction_per_site_per_second": {"r²SCAN+rVV10": [0.0, -1.4, -3.1], "rev-vdW-DF2": [-4.6, -6.1, -7.0], "optB88-vdW": [-3.9, -5.5, -6.5], "spread": [4.6, 4.7, 3.9]}}, "methylated SiO₂": {"cell": "1.45 nm², 113 atoms before the gas, 1×1 k-points and 540 eV", "whole_molecule": {"held_by": "2 bonds between its Hf and the face's O", "shortest_distances_Å": {"its Hf to the face's O": 2.35}, "its_most_stretched_bond": "Hf–Cl, by 4%", "bader_charge_of_the_bound_molecule_e": -0.07, "binding_energy_eV": {"r²SCAN+rVV10": -0.93, "rev-vdW-DF2": -0.76, "optB88-vdW": -0.99, "HSE06-D3(BJ)": -1.05, "ωB97M-V": -1.07, "spread": "0.31 eV (33%)"}, "vibrations": "calculated", "desorption": {"log10_prefactor_per_second_at_250_C": 16.8, "log10_rate_constant_per_second": {"r²SCAN+rVV10": [6.9, 8.8, 10.1], "rev-vdW-DF2": [9.0, 10.5, 11.5], "optB88-vdW": [6.3, 8.3, 9.6], "HSE06-D3(BJ)": [5.5, 7.7, 9.1], "ωB97M-V": [5.2, 7.4, 8.9], "spread": [3.8, 3.1, 2.6]}}}, "fastest_reaction_by_r²SCAN+rVV10_at_250_C": {"equation": "HfCl₄ → HfCl₃* + Cl*, opening one of the face's Si–O bonds", "doubts": ["Some of these results are doubtful; see the notes after them."], "sort": "scission of its Hf–Cl bond", "lengths_at_its_top_Å": {"Hf–Cl, parting": 2.56, "O–Si, parting": 2.18, "Hf–O, forming": 2.09, "Cl–Si, forming": 2.31}, "bader_charge_of_the_gas's_atoms_at_its_end_e": -0.18, "barrier_eV": {"r²SCAN+rVV10": 1.92, "rev-vdW-DF2": 1.77, "optB88-vdW": 1.84, "HSE06-D3(BJ)": 1.93, "ωB97M-V": 1.96, "spread": "0.19 eV (10%)"}, "top_eV": {"r²SCAN+rVV10": 0.98, "rev-vdW-DF2": 1.01, "optB88-vdW": 0.85, "HSE06-D3(BJ)": 0.88, "ωB97M-V": 0.89, "spread": "0.16 eV (16%)"}, "reaction_energy_eV": {"r²SCAN+rVV10": -1.33, "rev-vdW-DF2": -1.31, "optB88-vdW": -1.54, "HSE06-D3(BJ)": -1.53, "ωB97M-V": -1.42, "spread": "0.23 eV (17%)"}, "vibrations": "calculated and estimated", "log10_prefactor_per_second_at_250_C": 13.2, "notes_on_the_results": {"doubts": ["Its top has no imaginary vibration among the atoms that were moved, so it's very flat, or needs more of the face to move."]}}, "log10_rate_of_the_fastest_reaction_per_site_per_second": {"r²SCAN+rVV10": [-12.9, -10.4, -8.7], "rev-vdW-DF2": [-13.3, -10.7, -8.9], "optB88-vdW": [-11.4, -9.2, -7.6], "HSE06-D3(BJ)": [-11.7, -9.4, -7.8], "ωB97M-V": [-11.8, -9.5, -7.9], "spread": [1.9, 1.5, 1.3]}, "other_reactions": [{"equation": "HfCl₄ → HfCl₃* + Cl*", "doubts": ["Some of these results are doubtful; see the notes after them."], "r²SCAN+rVV10": {"top_eV": 0.99, "reaction_energy_eV": -1.33}, "notes_on_the_results": {"doubts": ["Its top has no imaginary vibration among the atoms that were moved, so it's very flat, or needs more of the face to move."]}}]}}, "comparison": {"about": "These are calculated steps on ideal slabs, and no forecast of whether or where a film grows, even where the methods agree. A rule that we built on such steps called 22 of 50 published cases of selective deposition rightly (44%), where always saying “no selectivity” gets 25. What follows comes from the same states as the rates above. The precursor's uptake is how often an empty site gains it for at least a second. Where the bound molecule stays that long, every collision is assumed to count, less any that a calculated saddle before that state turns back. Otherwise it's the collisions times the chance of its likeliest reaction that leaves its central atom there. It has a range where a product can fall back or carry that atom off, or where the whole molecule, if it ignored its neighbours, would fill most sites but leaves within a second, as the further step that uses that state up takes a second or no time. Where r²SCAN+rVV10 has a by-product leave within that second, its calculated exit is the further step, and gives no range.", "log10_of_the_precursor's_uptake_on_Cu(111)_over_that_on_methylated SiO₂": {"r²SCAN+rVV10": ["14.1 to 17.1", "9.0 to 14.5", "5.6 to 12.8"], "rev-vdW-DF2": ["8.6 to 17.4", "4.6 to 14.8", "1.9 to 12.9"], "optB88-vdW": ["7.5 to 15.5", "3.7 to 13.3", "1.1 to 11.7"], "spread": [6.6, 5.3, 4.5]}, "at_250_C": "By r²SCAN+rVV10, on Cu(111) the precursor is taken up by reacting (HfCl₄ → HfCl₃* + Cl*), at about 10^-1 s⁻¹, or at about 10^4 s⁻¹ if that product, which can fall back, is used up at once. On methylated SiO₂ the precursor is taken up by reacting (HfCl₄ → HfCl₃* + Cl*, opening one of the face's Si–O bonds), at under 10^-10 s⁻¹. Its calculated uptake is at least tenfold faster on Cu(111) by all 3 methods."}, "run_times": {"about": "Measured hours of all the calculations that this pair draws on, most of which other records share. A card is a GPU.", "programs": ["dft", "dft", "PET-MAD-S 1.6.0", "simple-dftd3 1.7"], "r²SCAN+rVV10": {"core_hours": 124.69}, "rev-vdW-DF2": {"core_hours": 11.14}, "optB88-vdW": {"core_hours": 14.25}, "HSE06-D3(BJ)": {"core_hours": 7.37, "card_hours": 0.01}, "ωB97M-V": {"core_hours": 19.68, "card_hours": 0.02}, "searches, and other runs": {"core_hours": 50.21, "card_hours": 0.03}}}